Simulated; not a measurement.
{"formula": "TbBS3", "space_group": "Pna2_1", "property": "lattice thermal conductivity", "of": {"temperature_K": 300}, "method": {"name": "the phonons' Boltzmann equation with three-phonon, four-phonon and isotope scattering, and wave-like tunnelling between branches, on forces from r²SCAN", "program": "Our DFT code, phono3py 4.13 and FourPhonon 1.3, with our own scripts for the force constants", "known_error": "In our test of r²SCAN near 300 K on 44 crystals that are bonded in three dimensions, it lay typically 13% above single crystals' measured values and 50% above polycrystals', and one in ten was off by a factor of 2."}, "notes": ["The conductivity is a mean over directions, for the perfect lattice as it is at 0 K, whether or not that survives to this temperature.", "The force constants were fitted to the forces in 70 randomly displaced supercells, with Born charges found by perturbation theory in our DFT code with r²SCAN.", "The strongest bonds set the cubic forces' share, which says little of a loosely held atom.", "The carriers' medians are weighted by the heat that each mode carries, and that of the free path needn't be the product of the other two. These medians follow whichever modes still carry the heat, so more scattering can raise them.", "Branches are counted from the lowest at each wavevector.", "The phonons' mesh has 315 wavevectors, and a listed mode's share of the heat is that of all its equivalent wavevectors together. The modes nearest Γ also stand for the longer waves that the mesh misses, so their shares, and those of the lowest frequencies, depend on the mesh.", "Tunnelling between branches is in the conductivity, and is left out of the shares of the heat and of the medians.", "The 4f levels of Tb, which scatter phonons and hold heat in a real crystal, are left out.", "An element's sites are numbered in the order in which the structure lists them.", "Wavevectors q are in the reciprocal axes of the conventional cell.", "Our tests of these vibrations against measurement had no crystal with a partly filled 4f shell in the core.", "The remaining notes are on the crystal's structure and ground state.", "Tb is calculated as trivalent, with its 4f electrons held in the core, so their moment and levels are left out. Its PAW file is pslibrary's, regenerated with an added f projector that was set by agreement with VASP.", "The gap in r²SCAN is usually too narrow, but the 4f levels that are left out, above all Pr's and Tb's, can really lie inside a wide gap, and make the real one narrower still."], "values": {"conductivity_W_per_m_K": 2.0, "conductivity_by_axis_W_per_m_K": {"a": 2.2, "b": 1.7, "c": 2.1}, "isotopically_pure_conductivity_W_per_m_K": 2.0, "conductivity_in_100_nm_grains_W_per_m_K": 1.4, "conductivity_by_axis_within_one_100_nm_grain_W_per_m_K": {"a": 1.5, "b": 1.2, "c": 1.6}, "frequency_below_which_heat_is_carried_in_100_nm_grains_cm-1": {"50%": 46, "90%": 100}, "percent_of_heat_by_the_lowest_three_branches_in_100_nm_grains": 74, "lattice_thermal_diffusivity_mm2_per_s": 1.2, "isochoric_heat_capacity_MJ_per_m3_K": 1.76, "heat_carriers": {"median_free_path_nm": 37, "median_speed_km_per_s": 2.6, "median_lifetime_ps": 12, "percent_of_heat_capacity_that_carries_half_the_heat": 0.52}, "frequency_below_which_heat_is_carried_cm-1": {"50%": 42, "90%": 80}, "percent_of_heat_by_frequency_cm-1": {"0 to 20": 12, "20 to 40": 35, "40 to 60": 33, "60 to 80": 10, "80 to 100": 3, "100 to 120": 0, "120 to 140": 1, "140 to 160": 2, "over 160": 4}, "percent_of_heat_by_branch": {"1": 27, "2": 24, "3": 32, "4": 3, "5": 4, "6": 1, "7 to 60": 10}, "modes_that_carry_the_most_heat": [{"branch": 3, "at": "q = (1/7, 0, 0)", "equivalent_wavevectors": 2, "frequency_cm-1": 30, "speed_km_per_s": 4.4, "lifetime_ps": 40, "percent_of_heat": 5.2}, {"branch": 3, "at": "q = (1/7, 1/9, 0)", "equivalent_wavevectors": 4, "frequency_cm-1": 42, "speed_km_per_s": 4.4, "lifetime_ps": 19, "percent_of_heat": 3.9}, {"branch": 3, "at": "q = (0, 0, 1/5)", "equivalent_wavevectors": 2, "frequency_cm-1": 36, "speed_km_per_s": 4.5, "lifetime_ps": 24, "percent_of_heat": 3.8}, {"branch": 1, "at": "q = (1/7, 0, 0)", "equivalent_wavevectors": 2, "frequency_cm-1": 19, "speed_km_per_s": 2.9, "lifetime_ps": 64, "percent_of_heat": 3.4}, {"branch": 3, "at": "q = (1/7, 1/9, 1/5)", "equivalent_wavevectors": 8, "frequency_cm-1": 56, "speed_km_per_s": 4.1, "lifetime_ps": 9.0, "percent_of_heat": 3.2}, {"branch": 1, "at": "q = (0, 1/9, 0)", "equivalent_wavevectors": 2, "frequency_cm-1": 17, "speed_km_per_s": 2.8, "lifetime_ps": 70, "percent_of_heat": 3.2}, {"branch": 3, "at": "q = (0, 1/9, 0)", "equivalent_wavevectors": 2, "frequency_cm-1": 23, "speed_km_per_s": 3.6, "lifetime_ps": 42, "percent_of_heat": 3.1}, {"branch": 3, "at": "q = (1/7, 0, 1/5)", "equivalent_wavevectors": 4, "frequency_cm-1": 49, "speed_km_per_s": 4.4, "lifetime_ps": 12, "percent_of_heat": 2.8}], "heat_capacity_weighted_anharmonic_linewidth_percent_of_frequency": 2.2, "cubic_forces_at_classical_thermal_displacements_percent_of_harmonic": 16, "four_phonon_percent_of_heat_carrying_phonons_scattering": 5, "tunnelling_percent_of_conductivity": 8}, "structure": {"cell": {"a": 7.192, "b": 6.145, "c": 8.729}, "sites": [["Tb", "4a", 0.1213, 0.0535, 0], ["B", "4a", 0.1419, 0.6022, 0.1679], ["S", "4a", 0.0088, 0.373, 0.5041], ["S", "4a", 0.1746, 0.8274, 0.3014], ["S", "4a", 0.2079, 0.8656, 0.6955]], "relaxed_in": "r²SCAN", "starting_structure": "a measured one from the Crystallography Open Database"}, "ground_state": {"method": "r²SCAN", "program": "our DFT code", "energy_above_hull_meV_per_atom": 15, "magnetic_order_without_4f_moments": "none"}, "notes_on_the_results": {"notes": ["The conductivity would be 5% higher without four-phonon scattering, and unchanged in the relaxation-time approximation.", "Our own correction for the longest sound waves, which phono3py's mesh samples poorly, gives 17% of the conductivity.", "The grains' walls are taken to scatter every phonon. The conductivity in grains includes 0.17 W/(m K) of tunnelling, which was calculated again with the walls' scattering added to the modes' widths. The values by axis within one grain include tunnelling.", "Tunnelling isn't calculated again for the mean values without four-phonon scattering and with one isotope of each element, but is held at 0.17 W/(m K).", "By the fitted force constants, the lowest optical mode at Γ is 70 cm⁻¹, with 94% of its kinetic energy on Tb; and the lowest mode of the waves that double the cell, at q = (1/2, 1/2, 0), is 36 cm⁻¹, with 74% of its kinetic energy on Tb and 25% on S (13% on S1). Under 40 cm⁻¹ the fit can be off by tens of cm⁻¹, and can hide a weak instability. A mode can be low because its atoms are heavy, so these shares needn't show which atom is held most loosely.", "A separate calculation of its harmonic spectrum, by frozen waves, found no imaginary mode at its own wavevectors."]}, "run_times": {"this_property": ["Drawing of randomly displaced supercells: 3 s on 4 vCPUs (AMD EPYC).", "Our DFT code, r²SCAN single point, 74 runs: from 8 s (80 atoms, 4 k-points) to 35 s (100 atoms, 12 k-points) on 16 vCPUs, summing to 20 min.", "Our DFT code, r²SCAN DFPT permittivity and Born charges with their ground state (20 atoms, 54 k-points, 360-point k-mesh for the field's response in a reduced basis): 3.9 min on 16 vCPUs (AMD EPYC).", "phono3py and FourPhonon, phonon Boltzmann transport with three-phonon scattering and randomly sampled four-phonon processes, after a fit of force constants to given forces (20 atoms, 315 three-phonon q-points): 4.3 min on 16 vCPUs (AMD EPYC).", "Together these used 7.6 vCPU-hours."]}}